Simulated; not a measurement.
{"formula": "CsCuIF", "space_group": "P3m1", "property": "Bader charges", "method": {"name": "r²SCAN+rVV10, with Bader's analysis of the density", "program": "our DFT code", "known_error": "In our tests on over 100 crystals, our DFT code's and VASP's mean charges of an element differed by 0.01 e in the median, and by about 0.3 e at most, in perchlorates, where our DFT code's match a calculation with all the electrons."}, "notes": ["A Bader charge is not an oxidation state: in a salt it's usually smaller, and in an alloy it also counts how the atoms share the space.", "Our own script averages the atoms' charges, and gives any maximum of the density on a bond between two like atoms of a non-metal or metalloid to those atoms.", "The values leave out spin–orbit coupling.", "The remaining notes are on the crystal's structure and ground state.", "r²SCAN binds monovalent Cu in halides too weakly against divalent Cu and the metal, by 0.3 to 0.5 eV for each Cu atom in our tests against measurement. So it makes the real CuCl, CuBr and CuI unstable, and halides with less Cu too stable.", "r²SCAN+rVV10 puts Cu's and Ag's filled d levels too high, so such a compound's gap is typically 1 to 2 eV too narrow, and can close."], "structure": {"cell": {"a": 4.435, "c": 6.644}, "sites": [["Cs", "1a", 0, 0, 0], ["Cu", "1b", "1/3", "2/3", 0.455], ["I", "1c", "2/3", "1/3", 0.5473], ["F", "1b", "1/3", "2/3", 0.1548]], "relaxed_in": "r²SCAN+rVV10", "starting_structure": "a calculated one from the Alexandria database"}, "values": {"mean_charges_e": {"Cs": 0.86, "Cu": 0.48, "I": -0.5, "F": -0.84}, "mean_basin_volumes_Å3": {"Cs": 37.1, "Cu": 16.8, "I": 43.2, "F": 15.9}}, "ground_state": {"method": "r²SCAN+rVV10", "program": "our DFT code", "energy_above_hull_meV_per_atom": 103, "magnetic_order": "none"}, "run_times": {"this_property": ["Our DFT code, r²SCAN+rVV10 single point with Bader charges (4 atoms, 450 k-points): 22 s on 4 vCPUs (Intel Xeon)."]}}